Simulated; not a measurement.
{"formula": "Ga2GeO5", "space_group": "Cmcm", "property": "point defect", "of": {"defect": "Mg on Ga's site"}, "method": {"name": "r²SCAN supercell at one k-point, searched from several starting structures in PBEsol, relaxed in VASP, given its energies by single points in our DFT code, corrected for its size, and set against HSE06's band edges", "program": "VASP 6.6.1 for the supercells' structures, with our DFT code for their energies, our DFT code for the band edges and the permittivity, and pydefect 0.10.1 for the correction", "known_error": "Twenty-four acceptors' levels were 0.26 eV from measured ones on average, and mostly too deep, and localised holes were up to 0.8 eV too deep; formation energies were 0.5 eV off for Schottky and Frenkel pairs, nearly all in halides, and a like calculation of neutral oxygen vacancies was 0.8 eV off. All those tests but the oxygen vacancies' had VASP's energies for the supercells, and not our DFT code's. The cells weren't relaxed again in our DFT code, which would usually change the energies only slightly. A capture's relaxation and emission peak are more sensitive to that."}, "notes": ["Charges from +1 to −1 were calculated, in a supercell of 80 atoms whose images lie 9.6 Å apart. There, at one mean-value k-point, away from Γ, VASP relaxed nine defect structures with PBEsol, and then, with r²SCAN, the best at each charge that the defect held. A relaxation stops, often at its first step in the second functional, once it is predicted to gain under 4 meV more in the first or 8 meV in the second, and that gain is counted. One that runs out of steps may have up to 50 meV left. The size correction (after Kumagai and Oba) uses a static permittivity of 10 to 36 by axis.", "The remaining notes are on the crystal's structure and ground state.", "The gap in r²SCAN is typically 20 to 30% too narrow, by our tests."], "caution": "Some of these results are doubtful; see the notes after them.", "structure": {"cell": {"a": 3.65, "b": 9.767, "c": 9.594}, "sites": [["Ga", "8f", 0, 0.133, 0.0678], ["Ge", "4c", 0, 0.8149, 0.25], ["O", "4c", 0, 0.2566, 0.25], ["O", "8f", 0, 0.0549, 0.6157], ["O", "8f", 0, 0.3112, 0.589]], "relaxed_in": "r²SCAN", "starting_structure": "a calculated one from the Alexandria database"}, "values": {"host_band_gap_eV": 4.55, "stable_charges": [0, -1], "further_charges_may_be_stable": true, "transition_levels": [{"charges": "0/-1", "above_valence_band_eV": 1.36, "below_conduction_band_eV": 3.18, "kind": "hole localised at the defect"}], "formation_energy_with_fermi_level_at_valence_band_top_eV": {"+1": null, "0": 1.71, "-1": 3.07}, "formation_energy_with_fermi_level_in_mid_gap_eV": 0.8, "growth_for_these_energies": {"favours_the_defect": "most", "chemical_potentials_from_elements_at_0_K_eV": {"Mg": -5.21, "Ga": -3.57}, "in_equilibrium_with": ["the phases into which the crystal would decompose, in its place", "O₂ gas at 1000 K and 1 bar", "solid Ga₂O₃ from the Materials Project", "solid MgGa₂O₄ from OQMD"]}, "unpaired_electrons": {"0": 1, "-1": 0}, "capture_of_a_carrier": {"charge_before": 0, "captures": "electron", "zero_phonon_line_eV": 3.18, "relaxation_energy_eV": 1.43, "mean_phonon_energy_meV": 56, "huang_rhys_factor": 25.4, "classical_barrier_to_nonradiative_capture_eV": 0.54, "emission_peak_if_radiative_eV": 1.76, "emission_width_at_300_K_eV": 0.75}}, "ground_state": {"method": "r²SCAN", "program": "our DFT code", "energy_above_hull_meV_per_atom": 56, "magnetic_order": "none"}, "notes_on_the_results": {"notes": ["Aligned by the mean electrostatic potential, HSE06's valence-band top lies 0.78 eV below r²SCAN's, and its conduction-band bottom 0.33 eV above r²SCAN's, whose gap is 3.44 eV with the supercell's settings. Unless it is said below, a deep level stays put while those edges move, so its depth changes by that edge's shift.", "The formation energies and levels are from single points in our DFT code with r²SCAN, at the same k-point, on the structures that VASP relaxed: the perfect cell's and the defect's at charges of +1, 0 and −1, and also as the trapped hole distorts it. The elements' energies are our DFT code's too, as the chemical potentials are. The structures, the spins, the orbitals that decide which states count and the relaxation that follows a capture are VASP's. So are r²SCAN's own gap and band edges above, and the energy by which the perfect crystal traps a carrier, which therefore compares only roughly with the energies here.", "At the level (0/−1) the hole is localised on a single O (one with 1 Ga, 1 Ge and 1 Mg neighbours). Its energy is taken from the orbital that it empties, in the distorted cell with that orbital filled, since r²SCAN would spread it out, and moves with the valence-band top from r²SCAN to HSE06. It isn't known whether the defect can turn positive, since no starting structure put a second hole into the first one's distortion.", "At a charge of −1, it has 6 O at 1.94 to 2.34 Å, where Ga had 6 O at 1.89 to 2.30 Å. At a charge of 0 the defect has the localised hole. 86% of its orbital is on one O. The O's bond to Ge, of 1.78 Å, lengthens by 0.16 Å, its bond to Ga, of 1.85 Å, lengthens by 0.16 Å, and its bond to Mg, of 1.98 Å, lengthens by 0.12 Å.", "At a charge of +1 it or the atoms near it can rearrange, but the best such structure that was found didn't come out stable: it has 6 O at 1.90 to 2.07 Å, where Ga had 6 O at 1.89 to 2.30 Å, and lies 0.3 Å off the site.", "These energies put the crystal 56 meV per atom above its competing phases of other formulas, so it is taken as level with them, which narrows the chemical potentials' range or fixes them.", "At a charge of 0 the defect can capture an electron from the conduction-band bottom, which frees 3.18 eV. The atoms then move, by 2.4 amu^½ Å in mass-weighted distance, and give 1.43 eV to phonons, so the emission peaks at 1.76 eV. Of that relaxation, 0.44 eV is the correction for the cell's size, mostly for the ions' polarisation beyond it. The motion and its forces are only those within the cell. By the forces that set off that motion, the phonons' mean energy is 56 meV, and so the Huang–Rhys factor is 25. That makes the band 0.67 eV wide at half its height in the cold, and 0.75 eV at 300 K. The two states' parabolas cross 0.54 eV up, which is the classical barrier to capture without light. Any error in HSE06's gap passes into these energies. Stiff modes rule the phonons' mean energy, so the Huang–Rhys factor is a lower bound. In our tests in GaN, this method's emission peaks were 0.15 to 0.9 eV too low.", "By this method a hole also traps itself in the perfect crystal, by 0.74 eV, so no more than the rest of its depth binds it to the defect.", "O₂ is taken as no richer than at 1000 K and 1 bar, and all else is at 0 K. With the Fermi level less than 1.47 eV below the conduction-band bottom its energy is below zero, so it would form until it had pushed the Fermi level back. No growth is in equilibrium with so unstable a crystal. Its own atoms' chemical potentials are on average 0.06 eV higher than those that are used, and one element's may be many times that, which would shift the formation energies, but not the levels.", "Only the nearest neighbours are listed, so longer bonds may be left out. HSE06 often makes so wide a gap too narrow, by a few tenths of an eV or, in the widest, by over 2 eV, so levels may lie further from one edge or both than is given, and one just inside the true gap may be missed. The edges' error also passes into the formation energies of charged states, and of those with a shallow or localised carrier.", "With two or more holes, this defect may have a lower structure than the search found, since two O atoms can then bond, and not every pair was tried. So the values that this is likeliest to change aren't given, and the others are for the structures that were found."]}, "run_times": {"this_property": ["Our DFT code, r²SCAN single point (16 atoms, 81 k-points): 7 s on 4 vCPUs (AMD EPYC).", "Our DFT code, HSE06 single point with band energies (16 atoms, 30 k-points, bands at 3 k-points): 43 s on 16 vCPUs (AMD EPYC).", "Our DFT code, r²SCAN single point with band energies (16 atoms, 108 k-points, bands at 4 k-points): 9 s on 4 vCPUs (AMD EPYC).", "Our DFT code, r²SCAN DFPT Γ-point phonons, permittivity and Born charges with their ground state (16 atoms, 81 k-points, further k-points of its own for the field's response): 37 s on 16 vCPUs (AMD EPYC).", "pydefect, finite-size charge corrections, 18 runs: 3 to 5 s each on 4 vCPUs (AMD EPYC), summing to 66 s.", "Our DFT code, r²SCAN single point, 5 runs (80 atoms, 1 k-point): from 18 s to 2.1 min (spin-polarised) on 4 vCPUs (Intel Xeon), summing to 5.7 min.", "Our DFT code, r²SCAN single point with band energies (16 atoms, 108 k-points, bands at 15 k-points): 30 s on 4 vCPUs (Intel Xeon).", "Its runs, timed or not, include those on the perfect crystal, and any on an element, but not those behind its hull of competing phases."]}}